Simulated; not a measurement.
{"formula": "LaYAgIn", "space_group": "F-43m", "property": "Bader charges", "method": {"name": "r²SCAN, with Bader's analysis of the density", "program": "our DFT code", "known_error": "In our tests on over 100 crystals, our DFT code's and VASP's mean charges of an element differed by 0.01 e in the median, and by about 0.3 e at most, in perchlorates, where our DFT code's match a calculation with all the electrons."}, "notes": ["A Bader charge is not an oxidation state: in a salt it's usually smaller, and in an alloy it also counts how the atoms share the space.", "Our own script averages the atoms' charges, and gives any maximum of the density on a bond between two like atoms of a non-metal or metalloid to those atoms.", "Electrons between the atoms, as in an electride, count as an atom's unless the density has a maximum there."], "values": {"mean_charges_e": {"La": 1.3, "Y": 1.54, "Ag": -1.19, "In": -1.65}, "mean_basin_volumes_Å3": {"La": 24.7, "Y": 19.0, "Ag": 30.4, "In": 36.8}}, "structure": {"cell": {"a": 7.629}, "sites": [["La", "4a", 0, 0, 0], ["Y", "4b", 0.5, 0.5, 0.5], ["Ag", "4c", 0.25, 0.25, 0.25], ["In", "4d", 0.75, 0.75, 0.75]], "relaxed_in": "r²SCAN", "starting_structure": "a calculated one from the Alexandria database"}, "ground_state": {"method": "r²SCAN", "program": "our DFT code", "energy_above_hull_meV_per_atom": 34, "magnetic_order": "none"}, "run_times": {"this_property": ["Our DFT code, r²SCAN single point with Bader charges (4 atoms, 2,000 k-points, spin-polarised): 53 s on 4 vCPUs (AMD EPYC)."]}}